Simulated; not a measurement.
{"series": "A molecule breaks one of its bonds on a bare surface (the surface: bare NiAl(110))", "what_changes": "the etchant", "about": "These values are gathered from the members' own records, and the series may have further members that aren't given here. A pair of members is compared in the methods that have both. The methods disagree on it if two put it in opposite orders, each by more than any stated margin, and it's otherwise too close to tell if one is within that margin. Signs are counted likewise. A percentage is null where the mean size is within the margin. Agreement between methods doesn't show that they're right.", "quantities": [{"quantity": "the barrier from the lowest earlier minimum on the surface to the saddle, in eV", "methods_and_checks": ["Plane-wave PAW DFT on slabs in the DFT code, with no zero-point terms. A learned potential proposed the structures, r²SCAN+rVV10 converged them, and any other method is a single point on those. This sort of step hasn't been checked against measurements. Where 17 saddles from the same search were set against experiments, mostly for small molecules on silicon and metals, r²SCAN+rVV10's energy from the gas was off by 0.38 eV on average (70% of their mean size), and too low in 16. In a related check of 14 measured bonds of H, O, Cl and I atoms to metals, r²SCAN+rVV10 overbound by a mean 12% (28% in the four with a halogen), where RPBE erred by 5%. RPBE has no dispersion term, so can put a state that dispersion binds, as it does a large adsorbed molecule, far too high. The methods' agreement is therefore also counted without it."], "members": [{"member": "CF₄", "note": "Its own record lists a doubt.", "r²SCAN+rVV10": 1.33, "rev-vdW-DF2": 1.18, "RPBE": 1.36}, {"member": "CHF₃", "note": "Its own record lists a doubt.", "r²SCAN+rVV10": 1.03, "rev-vdW-DF2": 1.02, "RPBE": 1.23}, {"member": "CH₃Cl", "r²SCAN+rVV10": 0.78, "rev-vdW-DF2": 0.81, "RPBE": 0.95}, {"member": "CH₃F", "r²SCAN+rVV10": 0.77, "rev-vdW-DF2": 0.7, "RPBE": 0.75}, {"member": "ClF₃", "note": "A path with no barrier was found."}, {"member": "Cl₂", "note": "A path with no barrier was found."}, {"member": "HBr", "r²SCAN+rVV10": 0.05, "rev-vdW-DF2": 0.04, "RPBE": 0.13}, {"member": "HCl", "r²SCAN+rVV10": 0.14, "rev-vdW-DF2": 0.13, "RPBE": 0.29}, {"member": "HF", "r²SCAN+rVV10": 0.1, "rev-vdW-DF2": 0.11, "RPBE": 0.21}, {"member": "NF₃", "note": "Its path leads to F (on 1 Al) + NF₂ (on 1 Al), in a form 0.62 eV above the lowest product found in r²SCAN+rVV10. The barrier to that one wasn't calculated. Al57 takes the F at the saddle, though the search drew it to Ni49.", "r²SCAN+rVV10": 0.14, "rev-vdW-DF2": 0.09, "RPBE": 0.2}, {"member": "SF₆", "note": "Its own record lists a doubt. Its path leads to 2 F (each on 1 Al) + SF₄ (on 1 Ni), in a form 0.89 eV above the lowest product found in r²SCAN+rVV10 (one with other fragments). The barrier to that one wasn't calculated.", "r²SCAN+rVV10": 0.41, "rev-vdW-DF2": 0.14, "RPBE": 0.32}, {"member": "XeF₂", "note": "A path with no barrier was found."}], "agreement": {"margin": 0.03, "all methods but RPBE": {"on_each_member's_sign": {"agree": 9, "disagree": 0}, "on_each_pair's_order": {"agree": 30, "disagree": 0, "too_close_to_tell": 6}}, "all methods": {"on_each_member's_sign": {"agree": 9, "disagree": 0}, "on_each_pair's_order": {"agree": 30, "disagree": 0, "too_close_to_tell": 6}}, "rev-vdW-DF2 against r²SCAN+rVV10": {"on_each_member's_sign": {"agree": 9, "disagree": 0}, "on_each_pair's_order": {"agree": 30, "disagree": 0, "too_close_to_tell": 6}, "mean_difference": -0.0589, "mean_absolute_difference_as_percent_of_the_mean_size": 12.8, "mean_absolute_difference_in_changes_between_members_as_percent_of_their_mean_size": 18.7}, "RPBE against r²SCAN+rVV10": {"on_each_member's_sign": {"agree": 9, "disagree": 0}, "on_each_pair's_order": {"agree": 32, "disagree": 0, "too_close_to_tell": 4}, "mean_difference": 0.0767, "mean_absolute_difference_as_percent_of_the_mean_size": 19.2, "mean_absolute_difference_in_changes_between_members_as_percent_of_their_mean_size": 20.6}}}, {"quantity": "the largest rise on the whole way from the reactants to the products, any desorption included, in eV", "methods_and_checks": ["Plane-wave PAW DFT on slabs in the DFT code, with no zero-point terms. A learned potential proposed the structures, r²SCAN+rVV10 converged them, and any other method is a single point on those. This sort of step hasn't been checked against measurements. Where 17 saddles from the same search were set against experiments, mostly for small molecules on silicon and metals, r²SCAN+rVV10's energy from the gas was off by 0.38 eV on average (70% of their mean size), and too low in 16. In a related check of 14 measured bonds of H, O, Cl and I atoms to metals, r²SCAN+rVV10 overbound by a mean 12% (28% in the four with a halogen), where RPBE erred by 5%. RPBE has no dispersion term, so can put a state that dispersion binds, as it does a large adsorbed molecule, far too high. The methods' agreement is therefore also counted without it."], "members": [{"member": "CF₄", "note": "Its own record lists a doubt.", "r²SCAN+rVV10": 1.33, "rev-vdW-DF2": 1.18, "RPBE": 1.44}, {"member": "CHF₃", "note": "Its own record lists a doubt.", "r²SCAN+rVV10": 1.03, "rev-vdW-DF2": 1.02, "RPBE": 1.3}, {"member": "CH₃Cl", "r²SCAN+rVV10": 0.78, "rev-vdW-DF2": 0.81, "RPBE": 1.07}, {"member": "CH₃F", "r²SCAN+rVV10": 0.77, "rev-vdW-DF2": 0.7, "RPBE": 0.9}, {"member": "ClF₃", "note": "No saddle was found. Its own record lists a doubt.", "r²SCAN+rVV10": 0.0}, {"member": "Cl₂", "note": "No saddle was found.", "r²SCAN+rVV10": 0.0}, {"member": "HBr", "r²SCAN+rVV10": 0.05, "rev-vdW-DF2": 0.04, "RPBE": 0.13}, {"member": "HCl", "r²SCAN+rVV10": 0.14, "rev-vdW-DF2": 0.13, "RPBE": 0.29}, {"member": "HF", "r²SCAN+rVV10": 0.1, "rev-vdW-DF2": 0.11, "RPBE": 0.25}, {"member": "NF₃", "note": "Its path leads to F (on 1 Al) + NF₂ (on 1 Al), in a form 0.62 eV above the lowest product found in r²SCAN+rVV10. The barrier to that one wasn't calculated. Al57 takes the F at the saddle, though the search drew it to Ni49.", "r²SCAN+rVV10": 0.14, "rev-vdW-DF2": 0.09, "RPBE": 0.28}, {"member": "SF₆", "note": "Its own record lists a doubt. Its path leads to 2 F (each on 1 Al) + SF₄ (on 1 Ni), in a form 0.89 eV above the lowest product found in r²SCAN+rVV10 (one with other fragments). The barrier to that one wasn't calculated.", "r²SCAN+rVV10": 0.41, "rev-vdW-DF2": 0.14, "RPBE": 0.41}, {"member": "XeF₂", "note": "No saddle was found.", "r²SCAN+rVV10": 0.0}], "agreement": {"margin": 0.03, "all methods but RPBE": {"on_each_member's_sign": {"agree": 9, "disagree": 0}, "on_each_pair's_order": {"agree": 30, "disagree": 0, "too_close_to_tell": 6}}, "all methods": {"on_each_member's_sign": {"agree": 9, "disagree": 0}, "on_each_pair's_order": {"agree": 30, "disagree": 0, "too_close_to_tell": 6}}, "rev-vdW-DF2 against r²SCAN+rVV10": {"on_each_member's_sign": {"agree": 9, "disagree": 0}, "on_each_pair's_order": {"agree": 30, "disagree": 0, "too_close_to_tell": 6}, "mean_difference": -0.0589, "mean_absolute_difference_as_percent_of_the_mean_size": 12.8, "mean_absolute_difference_in_changes_between_members_as_percent_of_their_mean_size": 18.7}, "RPBE against r²SCAN+rVV10": {"on_each_member's_sign": {"agree": 9, "disagree": 0}, "on_each_pair's_order": {"agree": 33, "disagree": 0, "too_close_to_tell": 3}, "mean_difference": 0.147, "mean_absolute_difference_as_percent_of_the_mean_size": 27.8, "mean_absolute_difference_in_changes_between_members_as_percent_of_their_mean_size": 18.6}}}, {"quantity": "the saddle's energy from the gas, in eV", "methods_and_checks": ["Plane-wave PAW DFT on slabs in the DFT code, with no zero-point terms. A learned potential proposed the structures, r²SCAN+rVV10 converged them, and any other method is a single point on those. This sort of step hasn't been checked against measurements. Where 17 saddles from the same search were set against experiments, mostly for small molecules on silicon and metals, r²SCAN+rVV10's energy from the gas was off by 0.38 eV on average (70% of their mean size), and too low in 16. In a related check of 14 measured bonds of H, O, Cl and I atoms to metals, r²SCAN+rVV10 overbound by a mean 12% (28% in the four with a halogen), where RPBE erred by 5%. RPBE has no dispersion term, so can put a state that dispersion binds, as it does a large adsorbed molecule, far too high. The methods' agreement is therefore also counted without it."], "members": [{"member": "CF₄", "note": "Its own record lists a doubt.", "r²SCAN+rVV10": 1.16, "rev-vdW-DF2": 1.05, "RPBE": 1.44}, {"member": "CHF₃", "note": "Its own record lists a doubt.", "r²SCAN+rVV10": 0.84, "rev-vdW-DF2": 0.86, "RPBE": 1.3}, {"member": "CH₃Cl", "r²SCAN+rVV10": 0.43, "rev-vdW-DF2": 0.49, "RPBE": 1.07}, {"member": "CH₃F", "r²SCAN+rVV10": 0.46, "rev-vdW-DF2": 0.46, "RPBE": 0.9}, {"member": "ClF₃", "note": "A path with no barrier was found."}, {"member": "Cl₂", "note": "A path with no barrier was found."}, {"member": "HBr", "r²SCAN+rVV10": -0.24, "rev-vdW-DF2": -0.24, "RPBE": 0.14}, {"member": "HCl", "r²SCAN+rVV10": -0.1, "rev-vdW-DF2": -0.1, "RPBE": 0.29}, {"member": "HF", "r²SCAN+rVV10": -0.18, "rev-vdW-DF2": -0.11, "RPBE": 0.25}, {"member": "NF₃", "note": "Its path leads to F (on 1 Al) + NF₂ (on 1 Al), in a form 0.62 eV above the lowest product found in r²SCAN+rVV10. The barrier to that one wasn't calculated. Al57 takes the F at the saddle, though the search drew it to Ni49.", "r²SCAN+rVV10": -0.02, "rev-vdW-DF2": -0.03, "RPBE": 0.28}, {"member": "SF₆", "note": "Its own record lists a doubt. Its path leads to 2 F (each on 1 Al) + SF₄ (on 1 Ni), in a form 0.89 eV above the lowest product found in r²SCAN+rVV10 (one with other fragments). The barrier to that one wasn't calculated.", "r²SCAN+rVV10": 0.2, "rev-vdW-DF2": -0.03, "RPBE": 0.41}, {"member": "XeF₂", "note": "A path with no barrier was found."}], "agreement": {"margin": 0.03, "all methods but RPBE": {"on_each_member's_sign": {"agree": 7, "disagree": 0, "too_close_to_tell": 2}, "on_each_pair's_order": {"agree": 33, "disagree": 0, "too_close_to_tell": 3}}, "all methods": {"on_each_member's_sign": {"agree": 4, "disagree": 3, "too_close_to_tell": 2}, "on_each_pair's_order": {"agree": 31, "disagree": 0, "too_close_to_tell": 5}}, "rev-vdW-DF2 against r²SCAN+rVV10": {"on_each_member's_sign": {"agree": 7, "disagree": 0, "too_close_to_tell": 2}, "on_each_pair's_order": {"agree": 33, "disagree": 0, "too_close_to_tell": 3}, "mean_difference": -0.0222, "mean_absolute_difference_as_percent_of_the_mean_size": 13.8, "mean_absolute_difference_in_changes_between_members_as_percent_of_their_mean_size": 17.3}, "RPBE against r²SCAN+rVV10": {"on_each_member's_sign": {"agree": 5, "disagree": 3, "too_close_to_tell": 1}, "on_each_pair's_order": {"agree": 33, "disagree": 0, "too_close_to_tell": 3}, "mean_difference": 0.392, "mean_absolute_difference_as_percent_of_the_mean_size": 97.2, "mean_absolute_difference_in_changes_between_members_as_percent_of_their_mean_size": 25.3}}}, {"quantity": "the adsorption energy, in eV", "methods_and_checks": ["Plane-wave PAW DFT on slabs in the DFT code, with no zero-point terms. A learned potential proposed the structures, r²SCAN+rVV10 converged them, and any other method is a single point on those. This sort of step hasn't been checked against measurements. Where 17 saddles from the same search were set against experiments, mostly for small molecules on silicon and metals, r²SCAN+rVV10's energy from the gas was off by 0.38 eV on average (70% of their mean size), and too low in 16. In a related check of 14 measured bonds of H, O, Cl and I atoms to metals, r²SCAN+rVV10 overbound by a mean 12% (28% in the four with a halogen), where RPBE erred by 5%. RPBE has no dispersion term, so can put a state that dispersion binds, as it does a large adsorbed molecule, far too high. The methods' agreement is therefore also counted without it."], "members": [{"member": "CF₄", "note": "Its own record lists a doubt.", "r²SCAN+rVV10": -0.17, "rev-vdW-DF2": -0.13, "RPBE": 0.08}, {"member": "CHF₃", "note": "Its own record lists a doubt.", "r²SCAN+rVV10": -0.19, "rev-vdW-DF2": -0.16, "RPBE": 0.07}, {"member": "CH₃Cl", "r²SCAN+rVV10": -0.35, "rev-vdW-DF2": -0.32, "RPBE": 0.12}, {"member": "CH₃F", "r²SCAN+rVV10": -0.31, "rev-vdW-DF2": -0.24, "RPBE": 0.15}, {"member": "HBr", "r²SCAN+rVV10": -0.29, "rev-vdW-DF2": -0.28, "RPBE": 0.01}, {"member": "HCl", "r²SCAN+rVV10": -0.24, "rev-vdW-DF2": -0.23, "RPBE": 0.0}, {"member": "HF", "r²SCAN+rVV10": -0.28, "rev-vdW-DF2": -0.22, "RPBE": 0.04}, {"member": "NF₃", "r²SCAN+rVV10": -0.15, "rev-vdW-DF2": -0.12, "RPBE": 0.07}, {"member": "SF₆", "note": "Its own record lists a doubt.", "r²SCAN+rVV10": -0.21, "rev-vdW-DF2": -0.17, "RPBE": 0.09}], "agreement": {"margin": 0.03, "all methods but RPBE": {"on_each_member's_sign": {"agree": 9, "disagree": 0}, "on_each_pair's_order": {"agree": 27, "disagree": 0, "too_close_to_tell": 9}}, "all methods": {"on_each_member's_sign": {"agree": 0, "disagree": 7, "too_close_to_tell": 2}, "on_each_pair's_order": {"agree": 9, "disagree": 12, "too_close_to_tell": 15}}, "rev-vdW-DF2 against r²SCAN+rVV10": {"on_each_member's_sign": {"agree": 9, "disagree": 0}, "on_each_pair's_order": {"agree": 27, "disagree": 0, "too_close_to_tell": 9}, "mean_difference": 0.0356, "mean_absolute_difference_as_percent_of_the_mean_size": 14.6, "mean_absolute_difference_in_changes_between_members_as_percent_of_their_mean_size": 28.2}, "RPBE against r²SCAN+rVV10": {"on_each_member's_sign": {"agree": 0, "disagree": 7, "too_close_to_tell": 2}, "on_each_pair's_order": {"agree": 9, "disagree": 12, "too_close_to_tell": 15}, "mean_difference": 0.313, "mean_absolute_difference_as_percent_of_the_mean_size": 128.8, "mean_absolute_difference_in_changes_between_members_as_percent_of_their_mean_size": 123.5}}}, {"quantity": "the reaction energy, in eV", "methods_and_checks": ["Plane-wave PAW DFT on slabs in the DFT code, with no zero-point terms. A learned potential proposed the structures, r²SCAN+rVV10 converged them, and any other method is a single point on those. This sort of step hasn't been checked against measurements. Where 17 saddles from the same search were set against experiments, mostly for small molecules on silicon and metals, r²SCAN+rVV10's energy from the gas was off by 0.38 eV on average (70% of their mean size), and too low in 16. In a related check of 14 measured bonds of H, O, Cl and I atoms to metals, r²SCAN+rVV10 overbound by a mean 12% (28% in the four with a halogen), where RPBE erred by 5%. RPBE has no dispersion term, so can put a state that dispersion binds, as it does a large adsorbed molecule, far too high. The methods' agreement is therefore also counted without it. A member's note names its product. In a plain one just one of the gas's bonds has parted, no halogen has taken the site of one of the surface's anions, and no two of those have bonded. A product that has reacted further can lie far lower, and so doesn't compare with plain ones."], "members": [{"member": "CF₄", "note": "Its own record lists a doubt. The value isn't for a plain product, since two of the gas's bonds have parted. Its path ends as CF₂ (on 1 Ni) + 2 F (each on 1 Al). The lowest product found with just one bond parted gives -0.62 eV in r²SCAN+rVV10, but has a poor site or pose, and from a better one its fragments parted further as DFT relaxed them.", "r²SCAN+rVV10": -1.73, "rev-vdW-DF2": -1.64, "RPBE": -0.86}, {"member": "CHF₃", "note": "Its own record lists a doubt. Its path ends as CHF (on 1 Ni) + 2 F (each on 1 Al). That has reacted further, for -1.46 eV in r²SCAN+rVV10, and the value is to the lowest product found that hasn't. The lowest product found with no other bond of the gas parted is CHF₂ (on 2 Al and 1 Ni) + F (on 1 Al).", "r²SCAN+rVV10": -1.15, "rev-vdW-DF2": -1.01, "RPBE": -0.17}, {"member": "CH₃Cl", "note": "Its path ends as CH₃ (on 1 Al) + Cl (on 1 Al and 2 Ni). It's to the lowest product found, which is at another bond or site than the path. The path's own is -1.23 eV in r²SCAN+rVV10. The lowest product found with no other bond of the gas parted is CH₃ (on 1 Al and 2 Ni) + Cl (on 1 Al and 1 Ni).", "r²SCAN+rVV10": -1.44, "rev-vdW-DF2": -1.08, "RPBE": -0.2}, {"member": "CH₃F", "note": "Its path ends as CH₃ (on 1 Al and 2 Ni) + F (on 1 Al).", "r²SCAN+rVV10": -1.73, "rev-vdW-DF2": -1.46, "RPBE": -0.76}, {"member": "ClF₃", "note": "Its own record lists a doubt. The value isn't for a plain product, since two of the gas's bonds have parted. A separate search gave no usable product with just one of the gas's bonds parted. Its path ends as ClF (on 1 Al) + F (on 1 Al) + F (on 2 Al). DFT also met a lower product, in which more of the gas's bonds have parted, for a reaction energy of -11.53 eV in r²SCAN+rVV10.", "r²SCAN+rVV10": -6.35, "rev-vdW-DF2": -6.06, "RPBE": -5.28}, {"member": "Cl₂", "note": "Its path ends as 2 Cl (each on 1 Al and 2 Ni).", "r²SCAN+rVV10": -4.23, "rev-vdW-DF2": -3.73, "RPBE": -2.84}, {"member": "HBr", "note": "Its path ends as Br (on 1 Al and 2 Ni) + H (on 1 Al and 1 Ni). It's to the lowest product found, which is at another bond or site than the path. The path's own is -1.65 eV in r²SCAN+rVV10. The lowest product found is Br (on 1 Al and 2 Ni) + H (on 1 Al and 2 Ni).", "r²SCAN+rVV10": -1.84, "rev-vdW-DF2": -1.54, "RPBE": -0.93}, {"member": "HCl", "note": "Its path ends as Cl (on 1 Al and 2 Ni) + H (on 1 Al and 1 Ni). It's to the lowest product found, which is at another bond or site than the path. The path's own is -1.40 eV in r²SCAN+rVV10. The lowest product found is Cl (on 1 Al and 2 Ni) + H (on 1 Al and 2 Ni).", "r²SCAN+rVV10": -1.58, "rev-vdW-DF2": -1.29, "RPBE": -0.68}, {"member": "HF", "note": "Its path ends as F (on 1 Al) + H (on 1 Al and 2 Ni).", "r²SCAN+rVV10": -1.51, "rev-vdW-DF2": -1.35, "RPBE": -0.97}, {"member": "NF₃", "note": "Its path ends as F (on 1 Al) + NF₂ (on 1 Al). It's to the lowest product found, which is at another bond or site than the path. The path's own is -2.76 eV in r²SCAN+rVV10. The lowest product found with no other bond of the gas parted is F (on 2 Al) + NF₂ (on 2 Al). At another site the product's fragments didn't hold, but parted further as DFT relaxed them, for a reaction energy of -7.16 eV in r²SCAN+rVV10. DFT also met a lower product, in which more of the gas's bonds have parted, for a reaction energy of -10.31 eV in r²SCAN+rVV10.", "r²SCAN+rVV10": -3.37, "rev-vdW-DF2": -3.26, "RPBE": -2.38}, {"member": "SF₆", "note": "Its own record lists a doubt. The value isn't for a plain product, since three of the gas's bonds have parted. A separate search gave no usable product with just one of the gas's bonds parted. Its path ends as 2 F (each on 1 Al) + SF₄ (on 1 Ni), where S65–F68 is stretched by over a fifth, where the SF₄ is held only through its F, with no bond from its S to the surface. It's to the lowest product found, which has other fragments than the path's end. The path's own is -3.40 eV in r²SCAN+rVV10. The lowest product found in which three of the gas's bonds have parted is 3 F (each on 1 Al) + SF₃ (on 1 Ni). DFT also met a lower product, in which more of the gas's bonds have parted, for a reaction energy of -5.92 eV in r²SCAN+rVV10.", "r²SCAN+rVV10": -4.29, "rev-vdW-DF2": -4.28, "RPBE": -3.3}, {"member": "XeF₂", "note": "Its path ends as F (on 1 Al) + XeF (on 1 Ni).", "r²SCAN+rVV10": -2.73, "rev-vdW-DF2": -2.56, "RPBE": -1.96}], "agreement": {"margin": 0.03, "all methods but RPBE": {"on_each_member's_sign": {"agree": 12, "disagree": 0}, "on_each_pair's_order": {"agree": 63, "disagree": 2, "too_close_to_tell": 1}}, "all methods": {"on_each_member's_sign": {"agree": 12, "disagree": 0}, "on_each_pair's_order": {"agree": 59, "disagree": 5, "too_close_to_tell": 2}}, "rev-vdW-DF2 against r²SCAN+rVV10": {"on_each_member's_sign": {"agree": 12, "disagree": 0}, "on_each_pair's_order": {"agree": 63, "disagree": 2, "too_close_to_tell": 1}, "mean_difference": 0.224, "mean_absolute_difference_as_percent_of_the_mean_size": 8.4, "mean_absolute_difference_in_changes_between_members_as_percent_of_their_mean_size": 9.1}, "RPBE against r²SCAN+rVV10": {"on_each_member's_sign": {"agree": 12, "disagree": 0}, "on_each_pair's_order": {"agree": 60, "disagree": 4, "too_close_to_tell": 2}, "mean_difference": 0.968, "mean_absolute_difference_as_percent_of_the_mean_size": 36.4, "mean_absolute_difference_in_changes_between_members_as_percent_of_their_mean_size": 13.8}}}]}